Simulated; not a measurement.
{"material": "amorphous SiO₂/largely crystalline HfO₂ with an oxide layer of 50% Ca and 50% Pr", "family": "dipole layers between amorphous silica and largely crystalline hafnia", "design": {"dopant": "Pr", "codopant": "Ca", "share": 50}, "added_cations_1e14_per_cm2": {"Ca": 3.63, "Pr": 3.63}, "method": "Learned potentials made this structure. NEP89 quenched the two films, and PET-MAD relaxed them, and then, with every mass set to 25 u, melted the middle of the stack at 5000 K, held it at 3200 K for 4.5 ps, cooled it to 1400 K in 9 ps and then to 100 K, and relaxed it. r²SCAN in our DFT code at 500 eV (PAW, Γ point, dipole correction) then relaxed it for up to 12 steps, towards 0.12 eV/Å. Atoms tagged 0 stayed where the potentials put them, and those tagged 2 moved as one body. The undoped stacks' and crystalline oxides' values were calculated beforehand in our DFT code, with the same PAW files. A threshold shift is the vacuum step of a blank, which is the same stack with a layer of HfO₂, less this stack's. The learned potential is poor for open 4f shells, so it melted La in place of Pr, and only the DFT relaxation tells the two apart. There Pr is trivalent, with its 4f electrons held in the core, so their levels are left out of the gap.", "check_against_measurements": "This method missed its check: for six elements, differences between mean shifts were 0.32 V off, where 0.25 was allowed and predicting no change gives 0.44. That supports a large change's direction, and not its size. The other quantities are unchecked. No measured shift was compared for Ca. No measured shift was compared for Pr.", "limits": "There is no silicon channel, gate metal or fixed charge, and the layer was put at the interface by hand. The potentials have no explicit long-range electrostatics. PET-MAD's energies favour large dipoles more than r²SCAN's do, so it probably exaggerates differences between layers. The slab's free faces can set its gap. The melt's height is fixed by an assumed volume for each oxide, which the added thickness mostly repeats.", "note": "This is one small glass. Its step scatters from glass to glass by 0.6 to 1.2 V, depending on the layer, so only the mean of many is a prediction. A state's shares are as our DFT code divides it among the atoms, and another division would give other shares.", "caution": "Some of these results are doubtful; see the notes after them.", "zero_of_the_shifts": "The blank only adds HfO₂ to HfO₂, which should shift nothing, yet its vacuum step lies 0.26 ± 0.05 V from that of the stack with no layer, for an unknown cause. So the zero of these shifts is unsure by about that much, and those from the blank were mostly more negative than the measured ones.", "threshold_shift_of_all_cells_V": {"mean": -0.807, "standard_error": 0.086, "cells": 125, "mean_from_the_stack_with_no_layer": -0.549}, "r2SCAN": {"vacuum_step_hafnia_less_silica_eV": -0.62, "slab_gap_eV": 4.334, "highest_filled_state_shares": {"Si": 0.03, "O": 0.95, "Hf": 0.0, "Ca": 0.01, "Pr": 0.0}, "lowest_empty_state_shares": {"Si": 0.0, "O": 0.4, "Hf": 0.59, "Ca": 0.0, "Pr": 0.0}, "threshold_shift_V": -0.798, "largest_force_left_eV_per_angstrom": 0.053, "dopants": {"Ca": {"effective_coordination_number": 4.7, "oxygen_bond_angstrom": 2.36, "share_of_its_oxygens_on_Si": 0.53, "share_of_its_oxygens_on_Hf": 0.63}, "Pr": {"effective_coordination_number": 5.97, "oxygen_bond_angstrom": 2.421, "share_of_its_oxygens_on_Si": 0.5, "share_of_its_oxygens_on_Hf": 0.77}}, "Si_O_Si_bridges": 40, "oxygens_on_one_Si": 16, "O_O_bonds": 0}, "structure_from_the_learned_potentials": {"cell_angstrom": [10.5, 10.5, 29.0], "elements": "Si O O Si Si Si Si O O Si Si O Si O O O O O O Si O O Si O O O O Si O Si O Si O O O O O O Si O O O Si O Si O Si Si O Si O Si Si O O Si O O O O O O O Si O Si O O O O O O O O O Hf Hf Hf O O O Hf O Hf O Hf O Hf Hf Hf O O O Hf O O Hf Hf O O Hf Hf O O O Hf O O Hf O O Hf O O O O O Hf Hf O O Hf O O Hf O O Hf Hf O O O O O O O O O O O Hf O O O O Ca O Ca Pr O O Pr O Pr O Ca Pr Ca O O O O", "tags": "000110000011010101110110011001011111011101001111100011011110010010101010121212222212222122112112112121211122111211212122112212222111211211211122111111111111111111", "positions_angstrom": [[0.76, 0.581, 5.901], [4.452, 4.374, 8.067], [8.65, 3.185, 6.79], [0.919, 3.03, 13.4], [10.284, 5.525, 9.986], [4.683, 7.5, 6.601], [5.706, 1.906, 5.994], [0.191, 9.733, 6.608], [2.17, 0.05, 5.249], [8.631, 1.666, 6.201], [7.648, 6.511, 10.935], [2.114, 8.98, 9.579], [9.533, 9.768, 7.75], [7.692, 8.611, 14.348], [4.379, 6.017, 5.988], [1.12, 4.964, 10.733], [1.183, 1.844, 6.826], [0.0, 2.032, 12.498], [9.136, 5.808, 11.055], [4.725, 0.973, 15.034], [5.341, 3.475, 5.729], [4.847, 9.854, 9.514], [7.701, 3.388, 15.058], [3.704, 10.429, 7.504], [3.813, 7.754, 7.956], [8.712, 0.039, 12.846], [0.26, 6.986, 9.358], [9.352, 4.511, 7.394], [2.787, 3.875, 6.09], [2.489, 4.751, 11.535], [4.206, 8.718, 5.61], [10.13, 5.264, 14.906], [10.203, 9.681, 9.223], [0.049, 4.375, 13.625], [6.051, 0.099, 15.446], [4.732, 8.347, 15.155], [7.197, 1.58, 5.451], [3.059, 8.629, 12.952], [3.591, 3.436, 9.121], [6.66, 5.517, 11.714], [8.646, 0.603, 7.444], [3.68, 4.175, 10.564], [1.56, 3.396, 7.038], [2.054, 3.38, 8.583], [3.667, 8.609, 9.329], [2.293, 3.569, 12.638], [3.879, 7.454, 12.137], [8.898, 1.649, 12.609], [5.342, 7.633, 12.72], [7.62, 7.162, 7.749], [9.89, 1.242, 5.208], [4.726, 0.668, 8.534], [3.319, 8.941, 14.529], [3.367, 0.021, 14.863], [8.622, 8.436, 7.746], [0.577, 8.513, 9.981], [7.276, 6.814, 9.326], [4.09, 1.899, 9.444], [6.163, 6.949, 16.797], [9.582, 4.357, 8.99], [0.354, 4.46, 6.759], [0.269, 8.503, 11.56], [4.675, 0.869, 5.274], [4.265, 4.461, 6.443], [4.912, 1.833, 13.702], [3.661, 10.243, 5.878], [4.028, 7.636, 10.547], [8.454, 5.859, 7.165], [3.101, 6.024, 12.32], [5.608, 1.663, 7.611], [4.377, 1.88, 16.36], [6.298, 7.531, 6.862], [5.832, 10.475, 18.359], [6.566, 1.542, 23.79], [7.95, 9.372, 17.263], [5.128, 1.541, 22.264], [6.106, 1.99, 17.907], [10.383, 5.036, 22.26], [6.24, 10.29, 21.977], [9.011, 5.035, 23.728], [3.714, 6.796, 21.785], [10.378, 1.54, 22.261], [10.382, 3.255, 18.007], [5.126, 8.542, 22.27], [3.712, 10.294, 21.782], [7.713, 10.289, 23.362], [8.972, 3.28, 21.777], [3.207, 7.043, 19.746], [7.716, 6.788, 23.362], [7.717, 3.285, 23.36], [4.108, 8.869, 17.672], [10.276, 4.974, 20.118], [3.755, 8.546, 23.742], [1.002, 5.016, 18.237], [4.219, 5.685, 15.212], [8.966, 6.79, 21.777], [4.033, 10.135, 19.41], [0.758, 10.205, 19.526], [1.314, 8.541, 23.789], [5.104, 5.131, 20.248], [2.463, 6.79, 23.366], [9.143, 3.15, 19.562], [6.249, 3.289, 21.969], [10.302, 1.43, 20.155], [7.366, 2.495, 16.374], [3.84, 3.681, 19.539], [1.0, 3.288, 21.969], [6.572, 5.036, 23.79], [6.02, 9.022, 16.824], [8.663, 4.671, 15.41], [0.222, 10.281, 17.629], [2.465, 3.288, 23.363], [9.908, 6.42, 17.968], [2.269, 8.844, 19.804], [0.992, 6.79, 21.976], [7.255, 7.416, 19.295], [0.99, 10.291, 21.976], [9.029, 6.663, 19.677], [2.461, 10.292, 23.366], [9.007, 8.54, 23.732], [6.437, 4.019, 14.295], [3.71, 7.006, 16.545], [3.756, 1.541, 23.738], [3.721, 3.287, 21.78], [6.245, 5.801, 18.587], [6.241, 6.791, 21.978], [1.32, 5.038, 23.789], [10.377, 8.541, 22.262], [5.132, 5.038, 22.265], [9.837, 6.784, 14.377], [10.346, 9.454, 14.686], [9.976, 8.58, 20.045], [8.963, 10.291, 21.775], [2.373, 5.169, 19.898], [4.743, 1.744, 19.844], [6.567, 8.54, 23.792], [2.402, 0.772, 18.957], [7.902, 4.811, 19.204], [1.314, 1.544, 23.791], [7.712, 1.828, 19.087], [9.497, 8.474, 13.153], [2.582, 3.617, 17.906], [3.76, 5.039, 23.734], [9.006, 1.535, 23.735], [0.749, 5.262, 16.062], [3.767, 3.639, 14.803], [7.809, 2.181, 11.605], [6.068, 3.379, 12.067], [0.236, 8.019, 16.537], [4.83, 8.443, 20.218], [8.542, 2.289, 14.151], [6.464, 6.462, 14.317], [5.418, 3.811, 18.157], [8.62, 0.163, 15.517], [4.284, 6.203, 18.292], [7.804, 9.926, 19.603], [1.639, 1.728, 16.946], [6.577, 9.538, 12.544], [2.28, 8.11, 15.436], [1.533, 2.466, 14.768], [7.919, 7.921, 11.743], [2.007, 6.852, 17.849]]}, "structure_after_r2SCAN": {"cell_angstrom": [10.5, 10.5, 29.0], "elements": "Si O O Si Si Si Si O O Si Si O Si O O O O O O Si O O Si O O O O Si O Si O Si O O O O O O Si O O O Si O Si O Si Si O Si O Si Si O O Si O O O O O O O Si O Si O O O O O O O O O Hf Hf Hf O O O Hf O Hf O Hf O Hf Hf Hf O O O Hf O O Hf Hf O O Hf Hf O O O Hf O O Hf O O Hf O O O O O Hf Hf O O Hf O O Hf O O Hf Hf O O O O O O O O O O O Hf O O O O Ca O Ca Pr O O Pr O Pr O Ca Pr Ca O O O O", "tags": "000110000011010101110110011001011111011101001111100011011110010010101010121212222212222122112112112121211122111211212122112212222111211211211122111111111111111111", "positions_angstrom": [[0.76, 0.581, 5.901], [4.452, 4.374, 8.067], [8.65, 3.185, 6.79], [0.768, 2.993, 13.243], [10.259, 5.562, 9.953], [4.683, 7.5, 6.601], [5.706, 1.906, 5.994], [0.191, 9.733, 6.608], [2.17, 0.05, 5.249], [8.631, 1.666, 6.201], [7.607, 6.512, 10.902], [2.088, 9.006, 9.543], [9.533, 9.768, 7.75], [7.589, 8.578, 14.254], [4.379, 6.017, 5.988], [1.103, 4.999, 10.661], [1.183, 1.844, 6.826], [-0.143, 2.02, 12.307], [9.116, 5.857, 11.021], [4.597, 0.953, 14.844], [5.341, 3.475, 5.729], [4.821, 9.846, 9.518], [7.588, 3.356, 14.922], [3.704, 10.429, 7.504], [3.813, 7.754, 7.956], [8.568, 0.026, 12.732], [0.232, 7.011, 9.298], [9.352, 4.511, 7.394], [2.787, 3.875, 6.09], [2.434, 4.733, 11.491], [4.206, 8.718, 5.61], [10.017, 5.24, 14.746], [10.187, 9.709, 9.22], [-0.084, 4.357, 13.451], [5.922, 0.054, 15.211], [4.587, 8.315, 14.984], [7.197, 1.58, 5.451], [2.982, 8.622, 12.785], [3.589, 3.435, 9.116], [6.652, 5.497, 11.69], [8.646, 0.603, 7.444], [3.663, 4.178, 10.554], [1.56, 3.396, 7.038], [2.054, 3.38, 8.583], [3.635, 8.608, 9.314], [2.178, 3.52, 12.536], [3.809, 7.408, 12.056], [8.759, 1.626, 12.446], [5.278, 7.589, 12.602], [7.62, 7.162, 7.749], [9.89, 1.242, 5.208], [4.726, 0.668, 8.534], [3.181, 8.931, 14.366], [3.239, 0.01, 14.681], [8.622, 8.436, 7.746], [0.558, 8.524, 9.949], [7.234, 6.788, 9.295], [4.094, 1.903, 9.438], [6.036, 6.916, 16.612], [9.582, 4.357, 8.99], [0.354, 4.46, 6.759], [0.23, 8.485, 11.516], [4.675, 0.869, 5.274], [4.265, 4.461, 6.443], [4.779, 1.831, 13.526], [3.661, 10.243, 5.878], [3.938, 7.547, 10.466], [8.454, 5.859, 7.165], [3.031, 5.989, 12.304], [5.608, 1.663, 7.611], [4.259, 1.836, 16.187], [6.298, 7.531, 6.862], [5.689, 10.436, 18.155], [6.395, 1.512, 23.575], [7.818, 9.347, 17.091], [4.957, 1.511, 22.049], [5.939, 1.958, 17.738], [10.212, 5.006, 22.045], [6.069, 10.26, 21.762], [8.84, 5.005, 23.513], [3.543, 6.766, 21.57], [10.207, 1.51, 22.046], [10.238, 3.218, 17.805], [4.954, 8.512, 22.055], [3.541, 10.264, 21.566], [7.542, 10.259, 23.147], [8.801, 3.25, 21.562], [3.047, 7.024, 19.541], [7.545, 6.758, 23.147], [7.545, 3.255, 23.145], [3.966, 8.82, 17.473], [10.118, 4.95, 19.9], [3.583, 8.516, 23.527], [0.849, 5.001, 18.037], [4.114, 5.656, 15.045], [8.795, 6.76, 21.562], [3.88, 10.098, 19.192], [0.609, 10.186, 19.332], [1.143, 8.511, 23.574], [4.95, 5.103, 20.038], [2.292, 6.76, 23.151], [8.982, 3.124, 19.357], [6.078, 3.259, 21.754], [10.144, 1.409, 19.945], [7.27, 2.434, 16.22], [3.682, 3.671, 19.309], [0.828, 3.258, 21.754], [6.4, 5.006, 23.575], [5.896, 8.981, 16.632], [8.545, 4.652, 15.252], [0.068, 10.274, 17.428], [2.294, 3.258, 23.148], [9.735, 6.384, 17.744], [2.107, 8.82, 19.597], [0.821, 6.76, 21.761], [7.09, 7.391, 19.098], [0.819, 10.261, 21.76], [8.865, 6.637, 19.458], [2.29, 10.262, 23.151], [8.835, 8.51, 23.517], [6.308, 3.984, 14.192], [3.548, 6.975, 16.359], [3.585, 1.511, 23.523], [3.55, 3.257, 21.566], [6.09, 5.771, 18.397], [6.07, 6.761, 21.763], [1.148, 5.008, 23.574], [10.206, 8.511, 22.047], [4.961, 5.008, 22.05], [9.733, 6.774, 14.261], [10.232, 9.477, 14.551], [9.823, 8.547, 19.815], [8.791, 10.261, 21.56], [2.214, 5.142, 19.692], [4.593, 1.73, 19.607], [6.395, 8.51, 23.577], [2.252, 0.744, 18.762], [7.747, 4.781, 18.995], [1.142, 1.514, 23.576], [7.551, 1.806, 18.909], [9.395, 8.465, 13.062], [2.441, 3.622, 17.67], [3.589, 5.009, 23.519], [8.835, 1.505, 23.52], [0.657, 5.209, 15.875], [3.598, 3.615, 14.718], [7.668, 2.144, 11.439], [5.957, 3.364, 11.971], [0.097, 8.031, 16.386], [4.664, 8.404, 20.003], [8.418, 2.274, 13.988], [6.342, 6.402, 14.224], [5.269, 3.792, 17.94], [8.446, 0.153, 15.334], [4.126, 6.164, 18.092], [7.67, 9.915, 19.39], [1.423, 1.738, 16.804], [6.44, 9.523, 12.494], [2.127, 8.092, 15.245], [1.329, 2.399, 14.614], [7.832, 7.949, 11.646], [1.843, 6.844, 17.659]]}, "notes_on_the_results": {"known_limit": "Where our DFT code holds a lanthanide's 4f shell in the core, it uses pslibrary's PAW files with an added f projector. That projector was set by agreement with VASP, so a repeat in VASP isn't wholly independent. "}, "run_times": ["melt and quench of 2 cells with the learned potential PET-MAD, 64 runs (162 atoms): 2,072 to 5,404 s each on 4 vCPUs (AMD EPYC, Intel Xeon).", "r²SCAN relaxation in our DFT code, 126 runs (162 atoms): 146 to 1,388 s each on 16 vCPUs (AMD EPYC, Intel Xeon).", "HSE06 single point in our DFT code, 4 runs (162 atoms): 453 to 1,267 s each on 16 vCPUs (AMD EPYC, Intel Xeon)."]}